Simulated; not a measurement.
{"formula": "CoCr2O4", "space_group": "Fd-3m", "property": "relaxed structure and ground state", "method": {"name": "vdW-DF-cx", "program": "VASP 6.6.1", "in_general": "The crystal is relaxed with density functional theory in VASP, a plane-wave PAW code, using vdW-DF-cx, a nonlocal van der Waals functional, with spin. DFT starts from a learned potential's guess (PET-MAD or PET-OMat) where that lies near the starting structure, and from the starting structure too where the guess goes far. A few collinear magnetic orders are tried wherever a moment survives, and the relaxation keeps the starting symmetry unless such an order lowers it. All this is at 0 K, for perfectly ordered crystals, without zero-point energy, spin–orbit coupling or a Hubbard U. VASP gives the energies, forces and stresses, and our own optimiser moves the atoms and the cell, with the stress corrected for the finite cutoff.", "caveats": ["This functional's exchange is a GGA's, which makes a magnetic insulator's gap far too narrow, or closes it. In our test rev-vdW-DF2 gave NiCl₂ 1.0 eV, where HSE06 gave 4.2."]}, "notes": ["This functional's exchange is a GGA's, which makes a magnetic insulator's gap far too narrow, or closes it. In our test rev-vdW-DF2 gave NiCl₂ 1.0 eV, where HSE06 gave 4.2."], "structure": {"origin_choice": 2, "cell": {"a": 8.253}, "sites": [["Co", "8a", 0.125, 0.125, 0.125], ["Cr", "16d", 0.5, 0.5, 0.5], ["O", "32e", 0.2605, 0.2605, 0.2605]], "relaxed_in": "vdW-DF-cx", "starting_structure": "a measured one from the Crystallography Open Database", "before_relaxation": {"space_group": "Fd-3m", "origin_choice": 2, "cell": {"a": 8.335}, "sites": [["Co", "8a", 0.125, 0.125, 0.125], ["Cr", "16d", 0.5, 0.5, 0.5], ["O", "32e", 0.261, 0.261, 0.261]]}}, "values": {"volume_Å3_per_atom": 10.04, "density_g_per_cm3": 5.36, "formation_energy_eV_per_atom": -1.72, "band_gap_eV": 0.34, "least_direct_gap_eV": 0.39, "magnetic_order": "ferrimagnetic", "net_spin_moment_μB_per_formula_unit": 0.0, "largest_atomic_spin_moment_μB": 2.28}, "measured": ["Measured at an unlisted temperature: a = 8.335 Å (Polyhedron, 1986; COD 9013147). The relaxed volume is 2.9% smaller. In the measured cell, the relaxed fractional coordinates put every atom within 0.01 Å of its measured place."], "notes_on_the_results": {"notes": ["Relaxed CoCr₂O₄: space group Fd-3m, 14 atoms in the primitive cell, 10.04 Å³ per atom, 5.36 g/cm³", "Neighbours: Co has 4 O at 1.94 Å [CoO₄ tetrahedron]. Cr has 6 O at 1.98 Å [CrO₆ octahedron, angles 85 to 95°]. O has 1 Co at 1.94 Å and 3 Cr at 1.98 Å. The shortest Cr–Cr distance is 2.92 Å, Co–Cr 3.42 Å and Co–Co 3.57 Å.", "Formation energy: −1.720 eV per atom, from ferromagnetic hcp Co (space group P6_3/mmc), antiferromagnetic bcc Cr (space group Im-3m) and O₂ molecules.", "Magnetism: ferrimagnetic, with no net moment. Spins are opposed in half of the Cr–Cr pairs at 2.92 Å and in 3/4 of the Co–Cr pairs at 3.42 Å. The moments within atomic spheres, whose radii are about 0.4 of each atom's shortest bond and so grow with it, are Co 2.19; Cr 2.28 and −2.26; O 0.06 μB.", "This is the lowest state found from 11 collinear starts. On the structure relaxed from parallel spins, rougher runs with fewer k-points give the states these energies in meV per Co or Cr atom, by the share of pairs that are opposed: Co opposed to Cr (none of Cr–Cr at 2.94 Å, all of Co–Cr at 3.45 Å and none of Co–Co at 3.60 Å), −162; this order (half of Cr–Cr at 2.94 Å, 3/4 of Co–Cr at 3.45 Å and none of Co–Co at 3.60 Å), −155; 2/3 of Cr–Cr at 2.94 Å, half of Co–Cr at 3.45 Å and all of Co–Co at 3.60 Å, −134; parallel, 0. With each relaxed and with the full k-points, this state lies 171 meV per Co or Cr atom below parallel spins. The order that is lowest in the list ends 2.7 meV per Co or Cr atom above this one. The list leaves out further states, from −132 up. In the list, the state at 0 is a metal.", "This order strains the crystal by up to 1.8% and shifts atoms by up to 0.01 Å, which is averaged out in the structure above.", "Band gap (vdW-DF-cx): 0.34 eV, indirect, from a point near k = (0.78, 0.41, 0.11) to X. Both edges belong to the spin of the negative moments. The least direct gap within one spin is 0.39 eV, at X. Here k is in the reciprocal axes of the conventional cell."]}, "run_times": {"this_calculation": ["VASP, vdW-DF-cx single point, 18 runs (14 atoms): from 46 s (5×5×5 k-mesh, light settings) to 8.0 min (5×5×5 k-mesh, spin-polarised, light settings) on 16 vCPUs, summing to 40 min.", "VASP, vdW-DF-cx single point, 2 runs (28 atoms, 64 k-points, spin-polarised, light settings): 2.7 to 5.5 min each on 32 vCPUs.", "The learned potential PET-OMat, finite-difference Hessian to precondition DFT's relaxation, 5 runs: from 5 s (14 atoms) to 8 s (28 atoms) on 4 vCPUs (AMD EPYC), summing to 28 s.", "VASP, vdW-DF-cx relaxation, 4 runs (14 atoms, spin-polarised): from 4.1 min to 6.7 min (both of those: 4×4×4 k-mesh, 4 steps) on 16 vCPUs, summing to 23 min.", "VASP, vdW-DF-cx relaxation (28 atoms, 36 k-points, spin-polarised, 4 steps): 23 min on 32 vCPUs (AMD EPYC).", "VASP, vdW-DF-cx single point with band energies (14 atoms, 5×5×5 k-mesh, bands at 144 k-points, spin-polarised): 12 min on 16 vCPUs (Intel Xeon).", "Together these used 36 vCPU-hours."]}}